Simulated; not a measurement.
{"formula": "ZrTiZn6", "space_group": "P-6m2", "property": "Bader charges", "method": {"name": "r²SCAN, with Bader's analysis of the density", "program": "our DFT code", "known_error": "In our tests on over 100 crystals, our DFT code's and VASP's mean charges of an element differed by 0.01 e in the median, and by about 0.3 e at most, in perchlorates, where our DFT code's match a calculation with all the electrons."}, "notes": ["A Bader charge is not an oxidation state: in a salt it's usually smaller, and in an alloy it also counts how the atoms share the space.", "Our own script averages the atoms' charges, and gives any maximum of the density on a bond between two like atoms of a non-metal or metalloid to those atoms.", "Electrons between the atoms, as in an electride, count as an atom's unless the density has a maximum there."], "structure": {"cell": {"a": 5.722, "c": 4.309}, "sites": [["Zr", "1a", 0, 0, 0], ["Ti", "1d", "1/3", "2/3", 0.5], ["Zn", "3j", 0.5024, 0.4976, 0], ["Zn", "3k", 0.8232, 0.1768, 0.5]], "relaxed_in": "r²SCAN", "starting_structure": "a calculated one from the Alexandria database"}, "values": {"mean_charges_e": {"Zr": 1.34, "Ti": 1.27, "Zn": -0.44}, "mean_basin_volumes_Å3": {"Zr": 14.7, "Ti": 11.6, "Zn": 16.0}}, "ground_state": {"method": "r²SCAN", "program": "our DFT code", "energy_above_hull_meV_per_atom": 36, "magnetic_order": "none"}, "run_times": {"this_property": ["Our DFT code, r²SCAN single point with Bader charges (8 atoms, 972 k-points): 39 s on 4 vCPUs (AMD EPYC)."]}}